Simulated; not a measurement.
{"formula": "Y2Fe2Ga2C", "space_group": "C2/m", "property": "magnetocrystalline anisotropy and orbital moments", "method": {"name": "r²SCAN with spin–orbit coupling, in the projected form, by second variation, summed by tetrahedra", "program": "dft", "known_error": "On 20 ferromagnetic metals in our tests, given their measured structures and orders, it had the measured easy direction for 16 and the anisotropy constant within a factor of two for 10, but another order can reverse its sign. r²SCAN has no unique form for spins that can tilt. On 60 random magnets with small cells, in the DFT code but with smearing, older PAW data and coarser k-meshes, the spin–orbit part in its multicollinear form, which we trust less, differed from the projected form's by a median of 21%, and had the other sign for 6. In the projected form, second variation came within 10% of self-consistent runs for 56 of the 58 of those that had both."}, "notes": ["These values belong to the calculated collinear order, which may well not be the real one, and another order would have others.", "The anisotropy is for 0 K, and includes the dipolar energy. We haven't tested the orbital moments against measurements.", "The remaining notes are on the crystal's structure and ground state.", "r²SCAN puts the magnetic metals Cr, Fe and Co too low in energy beside many of their compounds, so one that has been made can seem unstable, most of all where that element is among its competing phases.", "r²SCAN can give a metal moments that are too large, or that the real one lacks, and can choose the wrong order."], "values": {"anisotropy_constant_MJ_per_m3": 0.8, "anisotropy_energy_meV_per_magnetic_atom": 0.29, "easy_axis": "[1 0 0.63]", "hard_axis": "[0.15 0 1]", "direction_is_clear_of_the_k_point_error": true, "orbital_moments_μB": {"spins along [1 0 0.63]": {"Fe": 0.059, "Ga": -0.003}, "spins along b": {"Fe": 0.039, "Ga": -0.001}}}, "structure": {"cell": {"a": 10.877, "b": 3.708, "c": 7.227, "beta": 126.04}, "sites": [["Y", "4i", 0.4369, 0, 0.7208], ["Fe", "4i", 0.1953, 0, 0.0696], ["Ga", "4i", 0.145, 0, 0.6748], ["C", "2a", 0, 0, 0]], "relaxed_in": "r²SCAN", "starting_structure": "a calculated one, made by putting other elements into a structure from the Materials Project or the Crystallography Open Database and relaxing it with the learned potential PET-OMat"}, "ground_state": {"method": "r²SCAN", "program": "dft", "energy_above_hull_meV_per_atom": 21, "magnetic_order": "antiferromagnetic"}, "notes_on_the_results": {"notes": ["In the calculated order, spins are parallel out to 3.71 Å, and opposed in all of the Fe–Fe pairs at 3.75 Å and in all at 5.27 Å. The real crystal's pattern can be another.", "Spin–orbit coupling is added to the collinear state by second variation. In r²SCAN the spin moments within atomic spheres are Fe ±2.23, Ga ±0.07 μB.", "The easiest direction is [1 0 0.63]. Spins along b cost 0.293 meV per magnetic atom more, and along [0.15 0 1], the hardest, 0.493. The barrier between the first two is K = 0.80 MJ/m³, to within about 0.02 from the k-points and how they are summed.", "In meV per magnetic atom, the energy along b less that along [1 0 0.63] is made of +0.340 from spin–orbit coupling in second variation with smearing, −0.002 from removing the smearing and −0.046 from the dipolar fields between the atoms (without a sample's shape). Half the change in each element's spin–orbit energy is Y +0.040, Fe +0.300, Ga +0.005, C −0.003. That splits what two elements cause together equally between them, and would add up to the first part if second order were exact.", "Orbital moments are means over a site's atoms, projected on orthogonalised (Löwdin) atomic orbitals, in second variation, and positive where parallel to the atom's spin.", "The dipolar part is summed over the spin density of the run without spin–orbit coupling. It leaves out each atom's field on itself, taking an atom to be all the points that lie nearest to it. With touching spheres as the atoms, it would be −0.050 meV per magnetic atom, in place of −0.046.", "In its projected form, r²SCAN sees the spin density only along the direction that is being tested, so a tilt of the spins away from that direction has no exchange field.", "The finest k-mesh has 1,440 points. The directions' energies are summed on it by tetrahedra, which have no smearing but converge more slowly with the k-mesh. The density, the spin and orbital moments and the elements' shares have a Gaussian smearing of 0.1 eV. The PAW data and the cutoff, of 561 eV, are the defaults of the DFT code."]}, "run_times": {"this_property": ["r²SCAN single point (14 atoms, 180 k-points, spin-polarised): 31 s on 8 vCPUs (Intel Xeon).", "NumPy and SciPy, dipolar sum over the spin density: 5 s on 8 vCPUs (Intel Xeon).", "r²SCAN single point with force-theorem magnetic anisotropy, continued from the converged state (14 atoms, 180 k-points, 1,440-point k-mesh for the non-self-consistent bands, spin-polarised): 8.3 min on 8 vCPUs (Intel Xeon).", "Together these used 71 vCPU-minutes."]}}